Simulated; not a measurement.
{"formula": "Bi2Si3O9", "space_group": "P6_3/m", "property": "Seebeck coefficient against doping and temperature", "of": {"carriers": "holes"}, "method": {"name": "Boltzmann equation at a constant relaxation time, on r²SCAN's bands with spin–orbit coupling", "program": "The DFT code and BoltzTraP2 26.3.1", "known_error": "In our only tests with gaps over 1 eV in r²SCAN, on three oxides and TiCoSb, whose gaps reach 2.2 eV, it fell short of all 14 measured coefficients, typically by a third. Our checks add no k-points between the lines that a note describes, so a value can occasionally be off by several times what they show, above all where many bands cross near an edge, as in a supercell."}, "notes": ["Each mass is that of one parabolic band with as many holes and the same conductivity or Seebeck coefficient.", "The values without an axis are for grains of all orientations side by side.", "While one sign of carrier conducts, the coefficient depends on how the relaxation time changes with energy, and not on its length. The second set of values has scattering in proportion to the density of states, which in doped crystals missed measurements by more, nearly always falling short, and sometimes had the wrong sign.", "The highest power factor is sought among the dopings of 10¹⁷ to 10²¹ per cm³ that give the coefficient the carriers' own sign, and leave the Fermi level within 0.5 eV of the gap.", "Doping only moves the Fermi level in the static crystal's bands, which is crude at 10²¹ per cm³. Phonon drag and polarons are left out, and whether the crystal can be so doped or so heated isn't calculated.", "The remaining notes are on the crystal's structure and ground state.", "With spin–orbit coupling a gap in r²SCAN is usually too narrow, so it needn't be nearer the real one than the gap without."], "values": {"net_doping_per_cm3": [1e+18, 1e+19, 1e+20, 1e+21], "seebeck_coefficient_microvolt_per_K": {"300 K": [586, 389, 200, 65], "600 K": [678, 480, 285, 113], "900 K": [726, 528, 331, 144]}, "seebeck_coefficient_with_scattering_by_density_of_states_microvolt_per_K": {"300 K": [538, 341, 155, 26], "600 K": [623, 425, 231, 71], "900 K": [675, 477, 281, 104]}, "seebeck_coefficient_by_axis_microvolt_per_K": {"a": {"300 K": [582, 384, 194, 52], "600 K": [664, 466, 270, 93], "900 K": [708, 510, 312, 125]}, "c": {"300 K": [592, 395, 206, null], "600 K": [694, 496, 301, 130], "900 K": [742, 544, 347, 157]}}, "conductivity_over_relaxation_time_1e18_per_ohm_m_s": {"300 K": [0.014, 0.14, 1.4, 12], "600 K": [0.013, 0.13, 1.3, 11], "900 K": [0.011, 0.11, 1.1, 10]}, "conductivity_over_relaxation_time_by_axis_1e18_per_ohm_m_s": {"a": {"300 K": [0.011, 0.11, 1.1, 8.7], "600 K": [0.0097, 0.097, 0.95, 7.6], "900 K": [0.0081, 0.081, 0.79, 6.5]}, "c": {"300 K": [0.018, 0.18, 1.8, null], "600 K": [0.018, 0.18, 1.8, 18], "900 K": [0.018, 0.18, 1.8, 17]}}, "fermi_level_below_the_valence_band_top_eV": {"300 K": [-0.11, -0.05, 0.02, 0.16], "600 K": [-0.28, -0.16, -0.03, 0.14], "900 K": [-0.47, -0.29, -0.11, 0.11]}, "conductivity_mass_in_electron_masses": {"300 K": [2.1, 2.1, 2.1, 2.3], "600 K": [2.2, 2.2, 2.3, 2.5], "900 K": [2.5, 2.5, 2.5, 2.8]}, "seebeck_mass_in_electron_masses": {"300 K": [2.1, 2.1, 2.1, 2.2], "600 K": [2.1, 2.1, 2.1, 2.1], "900 K": [2.0, 2.0, 2.0, 1.9]}, "highest_power_factor_over_relaxation_time_1e10_W_per_m_K2_s": {"300 K": 6.0, "600 K": 15, "900 K": 21}, "doping_at_that_power_factor_per_cm3": {"300 K": 3e+20, "600 K": 6e+20, "900 K": 7e+20}, "seebeck_coefficient_at_that_power_factor_microvolt_per_K": {"300 K": 129, "600 K": 152, "900 K": 170}, "gap_of_these_bands_eV": 3.99}, "structure": {"cell": {"a": 6.844, "c": 9.51}, "sites": [["Bi", "4f", "1/3", "2/3", 0.0252], ["Si", "6h", 0.2793, 0.0653, 0.25], ["O", "6h", 0.0565, 0.8102, 0.25], ["O", "12i", 0.0787, 0.6632, 0.6086]], "relaxed_in": "r²SCAN", "starting_structure": "a calculated one from the Materials Project"}, "ground_state": {"method": "r²SCAN", "program": "dft", "energy_above_hull_meV_per_atom": 3, "magnetic_order": "none"}, "notes_on_the_results": {"notes": ["The bands have a gap of 3.99 eV, against a gap of 4.30 eV without spin–orbit coupling.", "Within 0.3 eV of their top, the valence bands have maxima at Γ (one valley).", "The sums count the calculated bands' states within 1.2 eV of the band edges, with BoltzTraP2's limit on the Fermi function's argument (fd._FD_XMAX) set to 60. For the second set, our script finds the mean squared velocity at each energy in bins of 0.005 meV, on up to eight randomly shifted k-meshes.", "BoltzTraP2 interpolated the bands from 180 k-points that symmetry leaves distinct, and misses further points near the edges by about 1 meV. The crystal's lattice planes lie up to 9.5 Å apart, so each k-point near a band edge was put on a line of 16 across the zone, at right angles to those planes. As a check, the sums were repeated with lines of half as many, and with a Fourier series that is smoother from one line to the next, each time with other random shifts. That changes the given tables of Seebeck coefficients and conductivities by 5% or less, with a coefficient's size taken as at least 86 μV/K and at most 500. Any that it changes by over 5%, or doesn't give, is null, as is an axis's coefficient wherever its conductivity is. So is any mass or power factor that rests on one, or itself changes by over 10%, or whose best doping isn't settled.", "The remaining notes are on the crystal's structure and ground state.", "Without spin–orbit coupling, a wide gap in r²SCAN of an oxide of Bi is typically within about 10% of the measured edge of absorption."]}, "run_times": {"this_property": ["r²SCAN+SOC single point with band energies, 3 runs (28 atoms, 48 k-points): from 24 s (bands at 24 k-points) to 2.3 min (bands at 122 k-points) on 16 vCPUs, summing to 3.6 min.", "BoltzTraP2, band interpolation and Boltzmann transport, 3 runs (28 atoms, 12 bands): from 16 s (100 irreducible k-points) to 19 s (180 irreducible k-points) on 4 vCPUs (AMD EPYC), summing to 52 s.", "BoltzTraP2, band interpolation and search for valleys (28 atoms, 12 bands, 64 irreducible k-points): 3 s on 4 vCPUs (AMD EPYC).", "Together these used 62 vCPU-minutes."]}}